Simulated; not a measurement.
{"formula": "Ag6Au5Bi", "space_group": "Cmmm", "property": "plasma frequency and Fermi velocity", "method": {"name": "r²SCAN", "program": "The DFT code and BoltzTraP2 26.3.1", "known_error": "In our tests on 28 metals, its plasma frequencies missed the measured ones by 13% in the median and were mostly too high, most of all in the magnets Fe and FeSn, at 1.7 and 2.6 times the measured."}, "notes": ["BoltzTraP2 interpolated the bands from 2906 irreducible k-points. The sums over the Fermi surface are at 300 K, without spin–orbit coupling. The plasma frequency is Drude's, unscreened. All electrons are taken to have one mean free path λ, which isn't calculated. Correlations that make electrons heavier are left out."], "structure": {"cell": {"a": 4.12, "b": 12.582, "c": 8.511}, "sites": [["Ag", "4k", 0, 0, 0.2341], ["Ag", "8n", 0, 0.3302, 0.2411], ["Au", "2b", 0.5, 0, 0], ["Au", "4i", 0, 0.1672, 0], ["Au", "4j", 0, 0.1735, 0.5], ["Bi", "2c", 0.5, 0, 0.5]], "relaxed_in": "r²SCAN", "starting_structure": "a calculated one from the Alexandria database"}, "values": {"plasma_frequency_eV": 5.61, "rms_fermi_velocity_1e5_m_per_s": 8.74, "resistivity_times_mean_free_path_1e-16_ohm_m2": 14.4, "lowest_plasma_frequency_eV": 4.96, "highest_plasma_frequency_eV": 6.04, "resistivity_times_mean_free_path_along_best_axis_1e-16_ohm_m2": 12.6, "resistivity_times_mean_free_path_along_worst_axis_1e-16_ohm_m2": 17.8}, "ground_state": {"method": "r²SCAN", "program": "dft", "energy_above_hull_meV_per_atom": 51, "magnetic_order": "none"}, "notes_on_the_results": {"notes": ["The plasma frequency is 6.04 eV along a, 5.78 along b and 4.96 along c, with a root mean square of 5.61. On their own k-mesh, these sums have 0.29 states per eV and atom at the Fermi level.", "The resistivity times λ is 12.6 × 10⁻¹⁶ Ω m² along a, 13.8 along b and 17.8 along c, with a harmonic mean of 14.4."]}, "run_times": {"this_property": ["r²SCAN single point with band energies, 13 runs (12 atoms, 240 k-points): from 10 s (bands at 68 k-points) to 61 s (bands at 320 k-points) on 16 vCPUs, summing to 6.2 min.", "BoltzTraP2, band interpolation and Boltzmann transport, 5 runs (12 atoms, 5 bands): from 10 s (68 irreducible k-points) to 60 s (2,906 irreducible k-points) on 4 vCPUs (AMD EPYC), summing to 1.9 min.", "Together these used 1.8 vCPU-hours."]}}